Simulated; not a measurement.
{"formula": "Ca3Au4Ga7", "space_group": "C2/m", "property": "relaxed structure and formation energy", "method": {"name": "r²SCAN", "program": "our DFT code", "known_error": "On alloys and other crystals with few anions or none in our tests, it missed measured formation enthalpies by 0.05 eV per atom and volumes by 1.5% on average. Its competing phases and elements may have used any of our builds. Put on one zero, their energies agreed within 0.13 meV per atom in nine of ten, but about one magnetic run in fifty ended in another state."}, "notes": ["A learned potential took the relaxation's first steps, and DFT finished it. No distortion of lower symmetry was looked for, except any that an order of spins or orbitals brings, so the crystal may be unstable against one.", "The values with spin–orbit coupling rest on a further run, with no atom moved. All the others leave it out. In our tests on six compounds, our DFT code and VASP differed by 0.01 eV per atom on average in the coupling's effect on the formation energy.", "The hull is built from a list of measured and predicted phases of these elements, in the same method. Most of those were relaxed by a learned potential and then loosely by DFT, which in a few left the potential's cell as it was.", "In our tests the cohesive energies of 22 transition metals missed by 0.4 eV per atom on average, and a compound carries its elements' errors in proportion.", "The states at the Fermi level are averaged over about 0.1 eV.", "A label such as Ca1 counts that element's sites, in the structure's order.", "The formation energy is relative to fcc Ca, fcc Au and α-Ga.", "Our list of phases has no other structure of this formula, so none was compared."], "values": {"formation_energy_eV_per_atom": -0.577, "energy_above_hull_meV_per_atom": 23, "cohesive_energy_eV_per_atom": 3.42, "band_gap_eV": 0.0, "states_at_fermi_level_per_eV_per_atom": 0.33, "unenhanced_sommerfeld_coefficient_mJ_per_K2_per_mol_of_atoms": 0.78, "density_g_per_cm3": 8.47, "volume_Å3_per_atom": 19.56, "magnetic_order": "none", "formation_energy_with_spin_orbit_eV_per_atom": -0.593, "band_gap_with_spin_orbit_eV": 0.0, "states_at_fermi_level_with_spin_orbit_per_eV_per_atom": 0.34, "dimensions_of_bonding": 3, "is_polar": false, "nearest_neighbours_Å": {"Au–Ga": 2.59, "Ca–Au": 3.08, "Ca–Ga": 3.11}, "neighbours": {"Ca1": "6 Au (2 at 3.08 and 4 at 3.28 Å) and 10 Ga (2 at 3.30, 4 at 3.40 and 4 at 3.60 Å)", "Ca2": "10 Ga at 3.11 to 3.42 Å and 6 Au at 3.16 to 3.55 Å", "Au1": "6 Ga at 2.61 to 2.77 Å and 4 Ca (1 at 3.08, 2 at 3.18 and 1 at 3.49 Å)", "Au2": "5 Ga at 2.59 to 2.74 Å and 4 Ca (2 at 3.16 and 2 at 3.28 Å)", "Ga1": "2 Au at 2.76 Å, 6 Ga (2 at 2.80 and 4 at 2.92 Å) and 4 Ca at 3.39 Å [cuboctahedron]", "Ga2": "3 Au (2 at 2.62 and 1 at 2.74 Å), 3 Ga (1 at 2.80 and 2 at 2.94 Å) and 4 Ca (2 at 3.13, 1 at 3.30 and 1 at 3.33 Å)", "Ga3": "4 Au (1 at 2.59, 2 at 2.61 and 1 at 2.70 Å), 1 Ga at 2.70 Å and 5 Ca (2 at 3.11, 2 at 3.40 and 1 at 3.42 Å)", "Ga4": "3 Au (1 at 2.60 and 2 at 2.77 Å), 5 Ga (1 at 2.70, 2 at 2.92 and 2 at 2.94 Å) and 4 Ca (1 at 3.14, 1 at 3.27 and 2 at 3.60 Å)"}, "shortest_distances_of_other_pairs_Å": {"Au–Au": 3.88, "Ca–Ca": 3.96}, "lowest_mixture_of_other_formulas": [{"formula": "Ca2Au3Ga5", "space_group": "Ibam", "share_of_atoms": 0.536, "formation_energy_eV_per_atom": -0.584, "structure_is_from": "Alexandria"}, {"formula": "CaAuGa3", "space_group": "Cmcm", "share_of_atoms": 0.268, "formation_energy_eV_per_atom": -0.56, "structure_is_by_analogy": true}, {"formula": "Ca3Au4Ga4", "space_group": "Immm", "share_of_atoms": 0.196, "formation_energy_eV_per_atom": -0.697, "structure_is_from": "Alexandria"}], "energy_above_that_mixture_meV_per_atom": 23}, "structure": {"cell": {"a": 15.994, "b": 4.41, "c": 9.5, "beta": 125.17}, "sites": [["Ca", "2a", 0, 0, 0], ["Ca", "4i", 0.3031, 0, 0.3028], ["Au", "4i", 0.1296, 0, 0.8551], ["Au", "4i", 0.3435, 0, 0.7119], ["Ga", "2c", 0, 0, 0.5], ["Ga", "4i", 0.1457, 0, 0.4251], ["Ga", "4i", 0.3281, 0, 0.9685], ["Ga", "4i", 0.4968, 0, 0.2961]], "relaxed_in": "r²SCAN", "before_relaxation": {"source": "a calculated one from the Alexandria database", "space_group": "C2/m", "cell": {"a": 16.128, "b": 4.484, "c": 9.615, "beta": 125.21}, "sites": [["Ca", "2a", 0, 0, 0], ["Ca", "4i", 0.3026, 0, 0.3014], ["Au", "4i", 0.1289, 0, 0.8538], ["Au", "4i", 0.3431, 0, 0.7136], ["Ga", "2c", 0, 0, 0.5], ["Ga", "4i", 0.1445, 0, 0.425], ["Ga", "4i", 0.3288, 0, 0.9711], ["Ga", "4i", 0.498, 0, 0.3013]]}}, "notes_on_the_results": {"notes": ["The relaxed crystal is itself among the listed phases, one from Alexandria.", "No moments survive from a start with parallel spins."]}, "run_times": {"relaxation_and_ground_state": ["The learned potential PET-MAD, first guess at the structure, which DFT may not use (14 atoms): 11 s on 4 vCPUs (Intel Xeon).", "Our DFT code, r²SCAN single point, 2 runs (14 atoms): 22 s (135 k-points, light settings) and 26 s (40 k-points, spin-polarised) on 4 vCPUs (AMD EPYC).", "Our DFT code, r²SCAN single point, 2 runs (14 atoms): 12 s (135 k-points, spin-polarised, light settings) and 24 s (360 k-points) on 16 vCPUs (AMD EPYC).", "Our DFT code, r²SCAN relaxation (14 atoms, 135 k-points, 5 steps): 20 s on 16 vCPUs (AMD EPYC).", "Our DFT code, r²SCAN single point with band energies (14 atoms, 189 k-points, bands at 241 k-points): 35 s on 16 vCPUs (AMD EPYC).", "Our DFT code, r²SCAN single point with density of states (14 atoms, 81 k-points, 648-point k-mesh for the density of states): 18 s on 16 vCPUs (AMD EPYC).", "Our DFT code, r²SCAN+SOC single point with density of states (14 atoms, 81 k-points, 648-point k-mesh for the density of states): 68 s on 16 vCPUs (AMD EPYC).", "Together these used 51 vCPU-minutes."]}}